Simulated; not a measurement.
{"formula": "Ac2WN4", "space_group": "C2/m", "property": "orbital make-up of the electronic states", "method": {"name": "r²SCAN, with Löwdin's projections of the states", "program": "our DFT code", "known_error": "In our tests on 61 crystals, our DFT code and VASP agreed within 0.05 eV on a centre and 1 point on a share nine times in ten, but another choice of orbitals often changes a share by 10 to 60% of itself, and typically moves a centre by 0.1 eV, or by 0.3 for an early metal's d and 0.7 for a metal's p."}, "notes": ["Our DFT code projects the states on free atoms' orbitals, made orthogonal by Löwdin's method, and our own script averages over energy, so counts and shares are approximate.", "A shell's centre is the mean energy of the middle 80% of its filled states, over all its element's atoms, and its marks are the means around their 10% and 90% points. Its count includes its share of the bonds, so a formally empty shell has one too.", "What a shell has below the lowest energy that is counted, as in the 2s bands of N, O and F, is left out, so its count can be short.", "Energies are from the valence-band top, and states are counted down to −12 eV. A shell may have gaps between its marks, so its centre is a mean and needn't be a level. Weight in a distant band can pull a mark far out, and the centre too.", "The shares of the highest filled and the lowest empty state are means over any states that are degenerate with them. Those within 0.3 eV can differ, since a flatter band nearby can outweigh that state.", "The rest of the states lies in shells that aren't named, such as most elements' outer s, or in no orbital, as between the atoms. Most metals' empty p shells aren't projected on, so their neighbours' counts and shares take in part of that weight.", "The d shell of Ac is wide enough to take in part of the neighbours' states, so its weight in the filled states can be too high.", "The f shell of Ac is empty in the free atom, so its count is mixed in from other states, and its weight in the filled states depends much on the projection.", "r²SCAN puts the empty f levels of Ac too low, so their share of the lowest empty states can be too high.", "These states are calculated without spin–orbit coupling, which would split W 5d.", "The remaining notes are on the crystal's structure and ground state.", "The gap in r²SCAN is typically 20 to 30% too narrow, by our tests."], "values": {"filled_shells": {"Ac 6d": {"electrons_per_atom": 1.3, "centre_eV": -2.37, "lower_mark_eV": -4.2, "upper_mark_eV": -0.9}, "Ac 5f": {"electrons_per_atom": 0.4, "centre_eV": -1.89, "lower_mark_eV": -5.0, "upper_mark_eV": -0.5}, "W 5d": {"electrons_per_atom": 3.7, "centre_eV": -3.37, "lower_mark_eV": -5.6, "upper_mark_eV": -2.5}, "N 2p": {"electrons_per_atom": 3.9, "centre_eV": -2.03, "lower_mark_eV": -3.8, "upper_mark_eV": -0.5}}, "shares_within_0.3_eV_of_the_valence_band_top_percent": {"N 2p": 85, "Ac 6d": 5, "Ac 5f": 4, "W 5d": 1, "the rest": 5}, "shares_within_0.3_eV_of_the_conduction_band_bottom_percent": {"Ac 6d": 40, "W 5d": 18, "N 2p": 12, "Ac 5f": 7, "the rest": 24}, "shares_of_the_highest_filled_state_percent": {"N 2p": 87, "Ac 6d": 3, "Ac 5f": 2, "W 5d": 1, "the rest": 6}, "shares_of_the_lowest_empty_state_percent": {"Ac 6d": 43, "N 2p": 10, "W 5d": 10, "Ac 5f": 6, "the rest": 31}}, "structure": {"cell": {"a": 12.473, "b": 5.89, "c": 7.482, "beta": 117.83}, "sites": [["Ac", "4i", 0.0289, 0, 0.2534], ["Ac", "4i", 0.338, 0, 0.2345], ["W", "4i", 0.3189, 0, 0.7692], ["N", "4i", 0.1473, 0, 0.6353], ["N", "4i", 0.4064, 0, 0.6213], ["N", "8j", 0.1402, 0.2458, 0.067]], "relaxed_in": "r²SCAN", "starting_structure": "a calculated one from the Alexandria database"}, "ground_state": {"method": "r²SCAN", "program": "our DFT code", "energy_above_hull_meV_per_atom": 22, "magnetic_order": "none"}, "notes_on_the_results": {"notes": ["The remaining notes are on the crystal's structure and ground state.", "The crystal lies 22 meV per atom above another structure of this formula, one built by analogy with a form of Ac₂CrN₄, in space group P2_1/c."]}, "run_times": {"this_property": ["Our DFT code, r²SCAN single point with density of states (14 atoms, 100 k-points, 1,089-point k-mesh for the density of states): 2.3 min on 16 vCPUs (Intel Xeon)."]}}